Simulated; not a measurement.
{"formula": "Rb4Np3PuSe8", "space_group": "R-3m", "property": "relaxed structure and formation energy", "method": {"name": "r²SCAN+rVV10", "program": "dft", "known_error": "On compounds of Pa to Cm in our tests, with or without rVV10, it missed over 50 measured formation enthalpies by 0.07 to 0.08 eV per atom and 147 volumes by 2.2% on average."}, "notes": ["A learned potential took the relaxation's first steps, and DFT finished it. No distortion of lower symmetry was looked for, except any that an order of spins or orbitals brings, so the crystal may be unstable against one.", "The values with spin–orbit coupling rest on a further run, with no atom moved and the spins started along c. All the others leave it out. With Pa to Cm we haven't tested the coupling's effect on the formation energy against measurement, and it can differ much between functionals and between programs.", "The hull is built from a list of measured and predicted phases of these elements, in the same method. Most of those were relaxed by a learned potential and then loosely by DFT, which in a few left the potential's cell as it was.", "In our tests the cohesive energies of Th to Cm missed by up to 1 eV per atom.", "The density takes Pu's mass number as 244.", "A label such as Rb1 counts that element's sites, in the structure's order.", "The formation energy is relative to bcc Rb, α-Np, distorted δ-Pu (not its usual form, antiferromagnetic in r²SCAN+rVV10, unlike the real metal) and trigonal Se.", "Our list of phases has no other structure of this formula, so none was compared.", "A partly filled 5f shell has several states in r²SCAN, and a calculation can end in one that is up to 0.1 eV per atom above the lowest, with another gap and another ranking of the magnetic orders.", "The moments on neptunium and plutonium are the spins alone, without the orbital moment, which opposes the spin and is usually as large or larger. The real moments on neptunium and plutonium, and their order, may be quite different, or they may vanish. With five 5f electrons plutonium's real moment is about 1 μB at most, and with six it is zero, so a larger spin here doesn't mean a larger real moment.", "Neptunium and plutonium have no stable isotopes, so this crystal is radioactive.", "r²SCAN+rVV10 can choose the wrong magnetic order, or give one to a crystal that really has none."], "caution": "Some of these results are doubtful; see the notes after them.", "values": {"formation_energy_eV_per_atom": -1.808, "energy_above_hull_meV_per_atom": 0, "cohesive_energy_eV_per_atom": 4.52, "band_gap_eV": 0.41, "density_g_per_cm3": 6.27, "volume_Å3_per_atom": 31.94, "magnetic_order": "ferromagnetic", "kind_of_order_is_decided_in_this_method": false, "net_moment_μB_per_formula_unit": 17.0, "formation_energy_with_spin_orbit_eV_per_atom": -1.763, "band_gap_with_spin_orbit_eV": 0.31, "dimensions_of_bonding": 3, "is_polar": false, "nearest_neighbours_Å": {"Pu–Se": 2.95, "Np–Se": 2.96, "Rb–Se": 3.43}, "neighbours": {"Rb1": "6 Se at 3.44 Å [RbSe₆ octahedron, angles 78 to 102°]", "Rb2": "6 Se at 3.43 Å [RbSe₆ octahedron, angles 78 to 102°]", "Np": "6 Se at 2.96 Å [NpSe₆ octahedron, angles 86 to 94°]", "Pu": "6 Se at 2.95 Å [PuSe₆ octahedron, angles 86 to 94°]", "Se1": "3 Np at 2.96 Å and 3 Rb at 3.43 Å", "Se2": "1 Pu at 2.95 Å, 2 Np at 2.96 Å and 3 Rb (2 at 3.43 and 1 at 3.44 Å)"}, "lowest_mixture_of_other_formulas": [{"formula": "RbNpSe2", "space_group": "R-3m", "share_of_atoms": 0.75, "formation_energy_eV_per_atom": -1.794, "structure_is_from": "Alexandria"}, {"formula": "RbPuSe2", "space_group": "R-3m", "share_of_atoms": 0.25, "formation_energy_eV_per_atom": -1.82, "structure_is_by_analogy": true}], "energy_above_that_mixture_meV_per_atom": -7}, "structure": {"cell": {"a": 8.653, "c": 23.642}, "sites": [["Rb", "3a", 0, 0, 0], ["Rb", "9e", 0.5, 0, 0], ["Np", "9d", 0.5, 0, 0.5], ["Pu", "3b", 0, 0, 0.5], ["Se", "6c", 0, 0, 0.234], ["Se", "18h", 0.1668, 0.8332, 0.0998]], "relaxed_in": "r²SCAN+rVV10", "before_relaxation": {"source": "a calculated one from the Alexandria database", "space_group": "R-3m", "cell": {"a": 8.6, "c": 23.924}, "sites": [["Rb", "3a", 0, 0, 0], ["Rb", "9e", 0.5, 0, 0], ["Np", "9d", 0.5, 0, 0.5], ["Pu", "3b", 0, 0, 0.5], ["Se", "6c", 0, 0, 0.2315], ["Se", "18h", 0.1652, 0.8348, 0.1016]]}}, "notes_on_the_results": {"notes": ["Opposed spins lay about as low or lower in the rougher runs, and that order may not have been relaxed in the structure by which parallel spins then gained, so the kind of order isn't decided.", "Through its 6 Se, Np shares edges with 4 Np and 2 Pu. Through its 6 Se, Pu shares edges with 6 Np. That count leaves out Rb.", "A distortion to a lower symmetry strains the crystal by up to 0.2%, which is averaged out in the structure that is given.", "Whether the band gap is direct is left open, since the calculated cell is nearly 4 copies of a smaller one, whose bands it folds together. r²SCAN puts the filled 5f levels of neptunium and plutonium too high and the empty ones too low, so the real gap may be much wider than r²SCAN's.", "Spin–orbit coupling changes the gap by at most a third, and on average narrows the direct gaps by under a third of the least one, so the bands are taken not to be inverted by it."]}, "run_times": {"relaxation_and_ground_state": ["The learned potential PET-OMat, first guess at the structure, which DFT may not use (16 atoms): 8 s on 4 vCPUs (Intel Xeon).", "r²SCAN+rVV10 single point (16 atoms, 25 k-points, spin-polarised): 11 min on 4 vCPUs (Intel Xeon).", "r²SCAN+rVV10 single point, 16 runs (spin-polarised): from 56 s (16 atoms, 108 k-points, light settings) to 12 min (16 atoms, 108 k-points) on 16 vCPUs, summing to 52 min.", "r²SCAN+rVV10 single point, 2 runs (32 atoms, 54 k-points, spin-polarised): 17 min (light settings) and 44 min on 32 vCPUs (Intel Xeon).", "r²SCAN+rVV10 relaxation, with its SCF unconverged, 6 runs (spin-polarised): from 2.0 min (16 atoms, 48 k-points) to 15 min (32 atoms, 18 k-points) on 16 vCPUs, summing to 50 min.", "r²SCAN+rVV10 relaxation, 6 runs (16 atoms, spin-polarised): from 9.0 min (48 k-points, 6 steps) to 40 min (48 k-points, 5 steps) on 16 vCPUs, summing to 2.0 h.", "r²SCAN+rVV10 relaxation, 3 runs (spin-polarised): from 17 min (16 atoms, 108 k-points, 4 steps) to 43 min (32 atoms, 18 k-points, 5 steps) on 32 vCPUs, summing to 81 min.", "r²SCAN+rVV10 single point, with its SCF unconverged (32 atoms, 54 k-points, spin-polarised): 39 min on 16 vCPUs (Intel Xeon).", "r²SCAN+rVV10 single point with band energies, 3 runs (16 atoms, spin-polarised): from 2.6 min (3×3×3 k-mesh, bands at 15 k-points) to 7.5 min (108 k-points, bands at 99 k-points) on 16 vCPUs, summing to 17 min.", "r²SCAN+rVV10+SOC single point with band energies, 2 runs (16 atoms, 3×3×3 k-mesh): 56 min (bands at 15 k-points) and 72 min (with a search for the band edges over many further k-points) on 16 vCPUs.", "Together these used 184 vCPU-hours."]}}